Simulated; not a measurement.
{"formula": "La6O8Se", "space_group": "R-3", "property": "relaxed structure and formation energy", "method": {"name": "r²SCAN", "program": "dft", "known_error": "On oxides and halides in our tests, it missed measured formation enthalpies by 0.07 eV per atom and volumes by 1% on average. Its competing phases and elements may have used any of our builds. Put on one zero, their energies agreed within 0.13 meV per atom in nine of ten, but about one magnetic run in fifty ended in another state."}, "notes": ["The hull is built from a list of measured and predicted phases of these elements, in the same method. Most of those were relaxed by a learned potential and then loosely by DFT, which in a few left the potential's cell as it was.", "A label such as O1 counts that element's sites, in the structure's order.", "The formation energy is relative to double hcp La, O₂ molecules and trigonal Se.", "Our list of phases has no other structure of this formula, so none was compared.", "The gap in r²SCAN is typically 20 to 30% too narrow, by our tests."], "structure": {"cell": {"a": 6.942, "c": 19.71}, "sites": [["La", "18f", 0.0095, 0.3195, 0.2445], ["O", "6c", 0, 0, 0.3167], ["O", "18f", 0.0057, 0.3471, 0.7885], ["Se", "3a", 0, 0, 0]], "relaxed_in": "r²SCAN", "before_relaxation": {"source": "a calculated one from the Alexandria database", "space_group": "R-3", "cell": {"a": 6.976, "c": 20.185}, "sites": [["La", "18f", 0.0037, 0.3125, 0.2425], ["O", "6c", 0, 0, 0.3046], ["O", "18f", 0.0056, 0.3484, 0.7893], ["Se", "3a", 0, 0, 0]]}}, "values": {"formation_energy_eV_per_atom": -3.509, "energy_above_hull_meV_per_atom": 78, "cohesive_energy_eV_per_atom": 6.76, "band_gap_eV": 3.66, "gap_is_direct": false, "least_direct_gap_eV": 3.84, "density_g_per_cm3": 6.3, "volume_Å3_per_atom": 18.28, "magnetic_order": "none", "dimensions_of_bonding": 3, "is_polar": false, "nearest_neighbours_Å": {"La–O": 2.36, "La–Se": 2.99}, "neighbours": {"La": "6 O (5 at 2.36 to 2.61 and 1 at 3.12 Å) and 1 Se at 2.99 Å", "O1": "6 La (3 at 2.61 and 3 at 3.12 Å)", "O2": "4 La at 2.36 to 2.46 Å", "Se": "6 La at 2.99 Å"}, "shortest_distances_of_other_pairs_Å": {"La–La": 3.79}, "lowest_mixture_of_other_formulas": [{"formula": "La2O3", "space_group": "P-3m1", "share_of_atoms": 0.667, "formation_energy_eV_per_atom": -3.683, "structure_is_from": "the Materials Project"}, {"formula": "La2O2Se", "space_group": "P-3m1", "share_of_atoms": 0.333, "formation_energy_eV_per_atom": -3.395, "structure_is_from": "the Materials Project"}], "energy_above_that_mixture_meV_per_atom": 78}, "notes_on_the_results": {"notes": ["DFT reaches this structure both by itself and after a learned potential has taken the relaxation's first steps. No distortion of lower symmetry was looked for, except any that an order of spins or orbitals brings, so the crystal may be unstable against one.", "Through its 6 O and 1 Se, La shares edges with 12 La, and corners with 3 La.", "No moments survive from a start with parallel spins.", "The band gap is indirect, from the zone-boundary point k = (0, 0.5, 1) to a point near k = (0, 0, 0.98). The least direct gap lies at the zone-boundary point k = (0, 0.5, 1). Here k is in the reciprocal axes of the conventional cell."]}, "run_times": {"relaxation_and_ground_state": ["The learned potential PET-MAD, first guess at the structure, which DFT may not use (15 atoms): 15 s on 4 vCPUs (AMD EPYC).", "r²SCAN single point, 3 runs (15 atoms): from 14 s (50 k-points, spin-polarised) to 20 s (162 k-points) on 4 vCPUs (AMD EPYC), summing to 50 s.", "r²SCAN relaxation (15 atoms, 50 k-points, 5 steps): 9 s on 16 vCPUs (AMD EPYC).", "r²SCAN relaxation (15 atoms, 25 k-points, 5 steps): 11 s on 4 vCPUs (AMD EPYC).", "r²SCAN single point with band energies, 2 runs (15 atoms, 50 k-points): 11 s (bands at 15 k-points) and 21 s (bands at 42 k-points) on 4 vCPUs (AMD EPYC).", "Together these used 9.6 vCPU-minutes."]}}